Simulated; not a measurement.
{"formula": "Co4B6O13", "space_group": "I-43m", "property": "refractive index and optical absorption", "method": {"name": "r²SCAN+U by independent particles, moved to HSE06's gap, without excitons, local fields, phonons or spin–orbit coupling", "program": "dft", "known_error": "We have no test on magnets, and in our tests on 54 other crystals with direct gaps over 1.2 eV, it missed the refractive index measured below the gap by 3% on average."}, "notes": ["In a magnet one shift for all transitions is crude, and those within an ion's own shell, which colour many such crystals, are missing.", "The onsets share the error of HSE06's gap. In our tests on 44 magnetic insulators of 3d metals, HSE06 missed the measured gap, mostly an edge of absorption, by 0.7 eV on average, and was usually too wide.", "The remaining notes are on the crystal's structure and ground state.", "In our tests on oxides, the gap in r²SCAN with a U missed measured ones by 0.5 eV on average, and was about as often too wide as too narrow.", "r²SCAN+U can choose the wrong magnetic order, or give one to a crystal that really has none."], "caution": "Some of these results are doubtful; see the notes after them.", "values": {"refractive_index_at_long_wavelengths": 1.76, "electronic_permittivity": 3.08, "refractive_index_at_589_nm": 1.78, "abbe_number": 50, "onset_of_direct_absorption_at_1_per_μm_eV": 4.85, "onset_above_band_gap_eV": 0.09, "onset_of_direct_absorption_at_10_per_μm_eV": 5.07, "direct_absorption_at_589_nm_per_μm": 0, "efficiency_of_an_ideal_solar_cell_0.5_μm_thick_by_direct_absorption_percent": 0.0}, "structure": {"cell": {"a": 7.488}, "sites": [["Co", "8c", 0.1536, 0.1536, 0.1536], ["B", "12d", 0.25, 0.5, 0], ["O", "2a", 0, 0, 0], ["O", "24g", 0.1408, 0.1408, 0.4171]], "relaxed_in": "r²SCAN+U (U = 2.3 eV on Co)", "starting_structure": "a measured one from the Crystallography Open Database"}, "ground_state": {"method": "r²SCAN+U", "program": "dft", "energy_above_hull_meV_per_atom": 0, "magnetic_order": "antiferromagnetic"}, "notes_on_the_results": {"notes": ["Every transition is moved up by 1.10 eV, which makes the least direct gap 4.83 eV, as in HSE06. The band gap in HSE06 is 4.77 eV, and without phonons nothing is absorbed between the two.", "The transition across r²SCAN+U's least direct gap, at Γ, is weak: its Kane energy 2|p|²/m is 0.08 eV, as a mean over polarisations. That is summed over the 2 transitions within about 0.03 eV of the lowest. The first transition at that point whose mean Kane energy is 1 eV or more lies 1.84 eV higher.", "The polarisations' onsets lie close together: their spread, from where one reaches 1 per μm to where all do, is 0.02 eV.", "Up to 12 eV, the mean ε₂, smoothed, has peaks of 0.75 at 5.7 eV, 1.5 at 7.0 eV, 1.3 at 8.9 eV and 2.5 at 11.5 eV.", "The order of its spins splits polarisations that the given structure makes alike, so the spread of the onsets is unsure, and the birefringence may owe something to that order."]}, "run_times": {"this_property": ["HSE06 single point with band energies (23 atoms, 3×3×3 k-mesh, bands at 4 k-points, spin-polarised): 96 s on 16 vCPUs (AMD EPYC).", "r²SCAN+U single point with independent-particle optics, 2 runs (23 atoms, 6×6×6 k-mesh, spin-polarised): 55 s (1 k-point for the optics, 55 empty bands) and 9.7 min (74 empty bands) on 16 vCPUs (AMD EPYC).", "Together these used 3.2 vCPU-hours."]}}